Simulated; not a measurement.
{"formula": "ZnSnAsP", "space_group": "R3m", "property": "band gap", "method": {"name": "HSE06, without phonons or spin–orbit coupling, but for the values that name the coupling", "program": "dft"}, "notes": ["The change that spin–orbit coupling makes to the gap is from HSE06 made self-consistent with it.", "The remaining notes are on the crystal's structure and ground state.", "The ground state's two gaps alone don't show whether spin–orbit coupling has inverted the bands."], "structure": {"cell": {"a": 4.062, "c": 20.121}, "sites": [["Zn", "3a", 0, 0, 0], ["Sn", "3a", 0, 0, 0.4767], ["As", "3a", 0, 0, 0.8699], ["P", "3a", 0, 0, 0.3538]], "relaxed_in": "r²SCAN", "starting_structure": "a calculated one from the Alexandria database"}, "values": {"band_gap_eV": 0.59, "gap_type": "direct", "valence_top_at": "Γ", "conduction_bottom_at": "Γ", "least_direct_gap_eV": 0.59, "band_gap_with_spin_orbit_eV": 0.55, "least_direct_gap_with_spin_orbit_eV": 0.55}, "ground_state": {"method": "r²SCAN", "program": "dft", "energy_above_hull_meV_per_atom": 39, "band_gap_eV": 0.24, "band_gap_with_spin_orbit_eV": 0.21, "magnetic_order": "none"}, "notes_on_the_results": {"on_the_method": {"known_error": "In our tests on 27 semiconductors to which it gave under 1 eV, HSE06 missed the measured gap by 0.2 eV on average."}}, "run_times": {"this_property": ["HSE06 single point with band energies, 2 runs (4 atoms, 196 k-points, bands at 3 k-points): 18 to 21 s each on 16 vCPUs (AMD EPYC).", "HSE06+SOC single point (4 atoms, 196 k-points): 47 s on 16 vCPUs (AMD EPYC).", "HSE06+SOC single point with band energies (4 atoms, 196 k-points, bands at 3 k-points): 1.8 min on 16 vCPUs (AMD EPYC).", "Together these used 52 vCPU-minutes."]}}